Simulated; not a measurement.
{"fragment": "MoF5", "formula": "MoF5", "covered_by": "CH3*, 8 in the cell, or 5.9 a nm²", "face": "Mo₃Si(110)", "about": "Part of a network of reactions for the thermal atomic layer deposition of Mo3Si on itself. The slab was cut from the crystal at rev-vdW-DF2's lattice (a = 4.891 Å), and is 6.7 Å thick, with its lowest 44% of atoms held and Si outermost. In rev-vdW-DF2 it had the lowest surface energy of 15 endings of 5 low-index faces that aren't polar, each in its smallest cell, at chemical potentials midway between those of the film's equilibria with its two neighbouring solids. In rev-vdW-DF2's tests of this slab with Cl, CO and an adatom, a finer k-mesh than the energies' moved an energy of adsorption by up to 0.008 eV (0.5%), a wider cell (where the site was the same) by 0.005 eV (0.3%), and more held layers by 0.05 eV (3.1%), where the percentages are of those energies' mean size.", "method": "Plane-wave PAW DFT in our DFT code. rev-vdW-DF2 made the structures and vibrations, from starts that learned potentials proposed, and r²SCAN+rVV10, optB88-vdW and RPBE are single points on those structures. optB88-vdW is close kin to rev-vdW-DF2, so their agreement shows little. RPBE has no dispersion, so it binds large fragments too weakly, to the slab and to each other. A star marks what is adsorbed. Energies are electronic, with no zero-point energy unless they say so. PET-MAD ran with D3 dispersion. The slab is Mo48Si24, with its lowest 32 atoms held, in a cell of 1.35 nm² by 22.5 Å, with a dipole correction. Its k-mesh is 2×2 shifted for structures and 3×3 shifted for energies, which are extrapolated from a Gaussian smearing of 0.2 eV. Each energy had a search for lower electronic states. rev-vdW-DF2's also tested for a magnet, and the other methods have spin only where it found one. In a bond or a structure the slab's atoms are marked (s) and the layer's (l), and z is from the slab's highest atom under the layer alone. Atoms count as bonded within 1.22 times the sum of their covalent radii plus 0.1 Å, and hollows of different stacking aren't told apart. Wavenumbers are with the slab held still, so by the reduced mass the stretch of a bond to one of its atoms is too low, by up to about half where that atom is much the lighter. The layer is held still too, so the stretch of a heavy atom's bond to one of its light atoms can be several times too low. The layer's copies are spectators, and whatever the equation names is added to them. Every structure has that same count, which stay whole on the slab but are arranged anew, and its energy is taken against the layer alone, as its own search arranged it, which needn't be the lowest way. What is added can squeeze the spectators into the rest of a small cell, which can cost more than on a wide face at this coverage. Only a metal atom that is added, bare or in a complex, may bond to spectators, and not if one of its ligands is their like. Any other bond to one counts as another species, and so as another step. Whether such a layer would form, or last at a process's temperature, isn't tested here.", "the_layer_alone_in_rev-vdW-DF2": {"copies_by_their_bonds": {"C to 1 Si": 8}}, "known_errors": ["Against 9 binding energies of H, O and small molecules on Ru, Rh and Ir, derived from measurements, the mean absolute error was 0.33 eV (29% of the mean size) in rev-vdW-DF2, 0.49 (43%) in r²SCAN+rVV10, 0.33 (29%) in optB88-vdW and 0.29 (25%) in RPBE. In rev-vdW-DF2, all of them were too strong. RPBE's error is mostly that of NH₃ and two alkanes, which it binds too weakly or not at all. In rev-vdW-DF2, 7 differences between them of over 0.2 eV (0.61 on average) were 25% off, and 100% had the right sign. So rev-vdW-DF2 missed our pass mark (0.2 eV and 25%, with differences under 50% off and 85% right in sign). Trends between faces are barely tested. No measured case had a halogen, a precursor or a large ligand, or was on Mo or a compound.", "In all 26 whole reactions that were checked against tabulated enthalpies (of metal halides, carbonyls and RuO₄), all four methods put the way from the gaseous precursor to the film too far uphill, by a mean 1.6 to 1.9 eV a molecule (47% to 57% of the mean size). Their spread doesn't show this error, and how it's shared among the steps is unknown.", "That check is of clean faces. Among spectators only two values were checked, water's binding among O on Ru and CO's barrier to burning among O on Rh (with 0.44 of a layer, against the measured 0.5), and the mean absolute error was 0.18 eV (20% of the mean size) in rev-vdW-DF2, 0.33 (37%) in r²SCAN+rVV10, 0.18 (21%) in optB88-vdW and 0.27 (30%) in RPBE. These are too few for a pass.", "A lower arrangement may exist. A fragment that is no step's reactant has seldom had such a start.", "Of 161 random states and tops on covered faces, a search twice as long from another seed found one lower by over 0.1 eV for 29 (18%), by 1.12 eV at most, and only a higher one for 25. It found one for 1 of the 2 that had none.", "In 14 random cases with no spin in the narrower cells, VASP's r²SCAN+rVV10 gave the saddles' heights over their two ends within 0.008 eV of this program's on average (1.0% of their mean size), and 0.04 eV at worst."], "search": "The learned potential PET-MAD relaxed 56 starts, and then 32 changes to the lowest. The starts brought the free molecule down onto the layer or into a hole in it, or took its poses from the clean face, so a lower form may lie behind a barrier. Some were set aside, as it broke up (3 starts). Another learned potential relaxed the lowest again. DFT relaxed 4 of the proposed structures.", "reaction": "MoF5(g) → MoF5*", "its_energy_eV": {"covered": {"rev-vdW-DF2": -1.98, "r²SCAN+rVV10": -2.52, "optB88-vdW": -2.13, "RPBE": 0.37, "range": "2.89 eV, 165% of their mean size (0.54 eV without RPBE)", "signs": "differ, but only by RPBE's"}, "clean": {"rev-vdW-DF2": -2.89, "r²SCAN+rVV10": -3.13, "optB88-vdW": -2.91, "RPBE": -1.48}}, "rise_from_the_clean_face_eV": {"rev-vdW-DF2": 0.91, "r²SCAN+rVV10": 0.61, "optB88-vdW": 0.79, "RPBE": 1.85, "range": "1.24 eV, 119% of their mean size (0.30 eV without RPBE)", "signs": "agree"}, "entrance": "PET-MAD pressed the molecule through the layer onto the slab and lifted it off in several ways, and DFT relaxed only the highest point of the lowest one or two, with the height of its centre held and springs that keep its bonds from stretching far, which can raise it. A point whose layer then moved by over 0.8 Å is passed over, so the easiest way in may be lower. It lay 4.8 Å from the slab, and at -0.42 eV against the free molecule in rev-vdW-DF2. So no clear barrier over the gas was seen, but the potential may hide one further in. The layer moved by up to 0.8 Å in that relaxation, so a point further in may lie higher.", "in_rev-vdW-DF2": {"bonded": "Mo to 3 Mo and 1 Si; F to 1 Mo (×3); F to 1 Si", "bonded_on_the_clean_face": "Mo to 3 Mo and 3 Si; F to 1 Mo; F to 1 Si (×3)", "bonds_to_the_slab_Å": {"Mo1–Si(s)": [2.37], "Mo1–Mo(s)": [2.7, 3.04, 3.05], "F2–Mo(s)": [2.12], "F4–Mo(s)": [2.12], "F5–Mo(s)": [2.14], "F6–Si(s)": [1.78]}, "own_bonds_Å": {"Mo1–F2": 2.08, "Mo1–F3": 1.92, "Mo1–F4": 2.08, "Mo1–F5": 2.02, "Mo1–F6": 2.16}, "bader_charge_e": -1.9, "bader_charges_e": {"Mo1": 1.57, "F2": -0.69, "F3": -0.63, "F4": -0.68, "F5": -0.67, "F6": -0.8}, "work_function_eV": {"the_layer_alone": 4.34, "with_it": 4.98}, "moment_of_the_cell_μB": 0.88, "to_the_nearest_spectators_Å": ["F2–H(l) 2.34", "F2–H(l) 2.36", "F6–H(l) 2.42"], "structure_Å": "Mo1 0.00 0.00 1.37; F2 1.61 -1.32 1.47; F3 0.11 0.13 3.29; F4 -1.83 0.99 1.47; F5 1.05 1.72 1.36; F6 -1.17 -1.80 1.64; Mo(s) -2.16 0.86 -0.61; Mo(s) 1.53 -1.73 -0.61; Mo(s) 0.94 1.37 -0.75; Si(s) -1.05 -1.51 -0.11; H(l) 3.89 -1.39 1.96; H(l) 2.75 -3.20 2.32; H(l) -3.18 -3.13 1.89"}, "doubts": ["Some of these results are doubtful; see the notes after them."], "notes_on_the_results": {"doubts": ["In rev-vdW-DF2 1 of 4 starts of MoF5* on the clean face didn't stay as they were. The lowest of those became MoF4* + F*, 0.06 eV above the given state, which may be short-lived."]}, "run_times": ["a search for a fragment's layers with the learned potential PET-MAD (168 atoms): 8,028 s on 16 vCPUs (AMD EPYC).", "anneals by molecular dynamics, and relaxations with a learned potential, and not DFT (104 atoms): 115 s on one shared H100.", "relaxations with a learned potential, and not DFT, 2 runs (104 to 110 atoms): 1 to 2 s each on one shared H100.", "rev-vdW-DF2 relaxation of a slab in our DFT code, 9 runs (104 to 110 atoms): 123 to 728 s each on 16 vCPUs (AMD EPYC, Intel Xeon).", "rev-vdW-DF2 single point on a slab in our DFT code, with a search for lower electronic states, 4 runs (104 atoms): 27 to 501 s each on 16 vCPUs (AMD EPYC, Intel Xeon).", "a search for a fragment's poses with the learned potential PET-MAD (78 atoms): 1,354 s on 16 vCPUs (AMD EPYC).", "a search for a fragment's poses among spectators with the learned potential PET-MAD (110 atoms): 881 s on 16 vCPUs (Intel Xeon).", "r²SCAN+rVV10 single point on a slab in our DFT code, with a search for lower electronic states, 2 runs (104 atoms): 195 to 491 s each on 16 vCPUs (AMD EPYC, Intel Xeon).", "optB88-vdW single point on a slab in our DFT code, with a search for lower electronic states, 2 runs (104 atoms): 70 to 91 s each on 16 vCPUs (AMD EPYC).", "RPBE single point on a slab in our DFT code, with a search for lower electronic states, 2 runs (104 atoms): 85 to 114 s each on 16 vCPUs (AMD EPYC, Intel Xeon).", "rev-vdW-DF2 single point on a slab in our DFT code, with a search for lower electronic states, 2 runs (110 atoms): 243 to 332 s each on 32 vCPUs (AMD EPYC, Intel Xeon).", "rev-vdW-DF2 force constants of an adsorbate by finite differences in our DFT code (110 atoms): 1,706 s on 16 vCPUs (Intel Xeon).", "r²SCAN+rVV10 single point on a slab in our DFT code, with a search for lower electronic states, 2 runs (110 atoms): 261 to 311 s each on 32 vCPUs (AMD EPYC).", "optB88-vdW single point on a slab in our DFT code, with a search for lower electronic states, 2 runs (110 atoms): 114 to 491 s each on 32 vCPUs (AMD EPYC, Intel Xeon).", "RPBE single point on a slab in our DFT code, with a search for lower electronic states, 2 runs (110 atoms): 88 to 137 s each on 32 vCPUs (AMD EPYC).", "rev-vdW-DF2 relaxation with a molecule's height held in our DFT code, with the learned potential PET-MAD choosing the steps, 2 runs (110 atoms): 245 to 296 s each on 16 vCPUs (AMD EPYC, Intel Xeon)."]}